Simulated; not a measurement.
{"formula": "Na3ScF6", "space_group": "P2_1/c", "property": "point defect", "of": {"defect": "interstitial F"}, "method": {"name": "r²SCAN supercell at one k-point, searched from several starting structures in PBEsol, relaxed in VASP, given its energies by single points in our DFT code, corrected for its size, and set against HSE06's band edges", "program": "VASP 6.6.1 for the supercells' structures, with our DFT code for their energies, our DFT code for the band edges and the permittivity, and pydefect 0.10.1 for the correction", "known_error": "This sort of defect wasn't checked systematically, but donors' levels deeper than 0.1 eV were 0.4 eV from measured ones on average, and anion vacancies' 0.6 eV; formation energies were 0.5 eV off for Schottky and Frenkel pairs, nearly all in halides, and a like calculation of neutral oxygen vacancies was 0.8 eV off. All those tests but the oxygen vacancies' had VASP's energies for the supercells, and not our DFT code's. The cells weren't relaxed again in our DFT code, which would usually change the energies only slightly. A capture's relaxation and emission peak are more sensitive to that."}, "notes": ["Charges from +1 to −1 were calculated, in a supercell of 80 atoms whose images lie 11.1 Å apart. There, at one mean-value k-point, away from Γ, VASP relaxed nine defect structures with PBEsol, and then, with r²SCAN, the best at each charge that the defect held. A relaxation stops, often at its first step in the second functional, once it is predicted to gain under 4 meV more in the first or 8 meV in the second, and that gain is counted. One that runs out of steps may have up to 50 meV left. The size correction (after Kumagai and Oba) uses a static permittivity of 7 to 67 by axis.", "The remaining notes are on the crystal's structure and ground state.", "The gap of a halide in r²SCAN is typically 25 to 35% too narrow, by our tests."], "caution": "Some of these results are doubtful; see the notes after them.", "structure": {"cell": {"a": 5.536, "b": 5.792, "c": 9.666, "beta": 123.73}, "sites": [["Na", "2a", 0, 0, 0], ["Na", "4e", 0.221, 0.0596, 0.7399], ["Sc", "2d", 0.5, 0, 0.5], ["F", "4e", 0.1474, 0.1792, 0.4455], ["F", "4e", 0.2483, 0.7137, 0.4198], ["F", "4e", 0.3966, 0.0682, 0.2681]], "relaxed_in": "r²SCAN", "starting_structure": "a measured one from the Crystallography Open Database"}, "values": {"host_band_gap_eV": 9.33, "stable_charges": [1, 0, -1], "transition_levels": [{"charges": "+1/0", "above_valence_band_eV": 1.23, "below_conduction_band_eV": 8.1}, {"charges": "0/-1", "above_valence_band_eV": 2.57, "below_conduction_band_eV": 6.76}], "formation_energy_with_fermi_level_at_valence_band_top_eV": {"+1": 0.36, "0": 1.6, "-1": 4.17}, "formation_energy_with_fermi_level_in_mid_gap_eV": -0.5, "growth_for_these_energies": {"favours_the_defect": "most", "chemical_potentials_from_elements_at_0_K_eV": {"F": -1.09}, "in_equilibrium_with": ["F₂ gas at 1000 K and 1 bar"]}, "opposite_growth": {"chemical_potentials_from_elements_at_0_K_eV": {"F": -5.83}, "in_equilibrium_with": ["elemental Sc", "solid NaF from the Materials Project"], "adds_to_formation_energy_eV": 4.74}, "unpaired_electrons": {"+1": 0, "0": 1, "-1": 0}, "capture_of_a_carrier": {"charge_before": 0, "captures": "electron", "zero_phonon_line_eV": 6.76, "relaxation_energy_eV": null, "mean_phonon_energy_meV": null, "huang_rhys_factor": null, "classical_barrier_to_nonradiative_capture_eV": null, "emission_peak_if_radiative_eV": null, "emission_width_at_300_K_eV": null}}, "ground_state": {"method": "r²SCAN", "program": "our DFT code", "energy_above_hull_meV_per_atom": 0, "magnetic_order": "none"}, "notes_on_the_results": {"notes": ["Aligned by the mean electrostatic potential, HSE06's valence-band top lies 1.05 eV below r²SCAN's, and its conduction-band bottom 0.29 eV above r²SCAN's, whose gap is 7.99 eV with the supercell's settings. Unless it is said below, a deep level stays put while those edges move, so its depth changes by that edge's shift.", "The formation energies and levels are from single points in our DFT code with r²SCAN, at the same k-point, on the structures that VASP relaxed: the perfect cell's and the defect's at charges of +1, 0 and −1. The elements' energies are our DFT code's too, as the chemical potentials are. The structures, the spins, the orbitals that decide which states count and the relaxation that follows a capture are VASP's. So are r²SCAN's own gap and band edges above, and the energy by which the perfect crystal traps a carrier, which therefore compares only roughly with the energies here.", "At a charge of −1, it has 1 Sc at 2.07 Å, 3 Na at 2.17 to 2.30 Å and 3 F at 2.36 to 2.51 Å, and one F atom has moved 0.8 Å away from it. At a charge of 0, with one unpaired electron and 90% of the atoms' spin on two F, it has 1 F at 1.95 Å, 1 Sc at 2.16 Å and 2 Na at 2.18 to 2.27 Å, and one F atom has moved 1.0 Å away from it. At a charge of +1, it has 2 F at 1.70 to 1.73 Å.", "From its element at 0 K, whatever else that would form, it costs 1.09 eV less.", "At a charge of 0 the defect can capture an electron from the conduction-band bottom, which frees 6.76 eV. The energy that the atoms then give to phonons is too sensitive to the small forces that were left on the initial structure, so it isn't given, and nor is what follows from it. Any error in HSE06's gap passes into these energies. The electron is taken from its band's edge, though by this method it first traps itself in this crystal, by 1.95 eV, which would lower the zero-phonon line by as much.", "F₂ is taken as no richer than at 1000 K and 1 bar, and all else is at 0 K. With the Fermi level less than 5.16 eV below the conduction-band bottom its energy is below zero, so it would form until it had pushed the Fermi level back.", "By this method, the last hole at a charge of +1 is bound hardly more deeply, if at all, than one that traps itself in the perfect crystal, which gains 2.26 eV with its self-interaction avoided. So it may belong or pass to the host, and that charge may not be stable. Each charge's spin was chosen at a k-point that splits degenerate levels, and in PBEsol unless another came close there, so a higher one may be the true one. Only its likeliest places were calculated, so a lower one may have been missed. Only the nearest neighbours are listed, so longer bonds may be left out. HSE06 often makes so wide a gap too narrow, by a few tenths of an eV or, in the widest, by over 2 eV, so levels may lie further from one edge or both than is given, and one just inside the true gap may be missed. The edges' error also passes into the formation energies of charged states, and of those with a shallow or localised carrier."]}, "run_times": {"this_property": ["Our DFT code, r²SCAN single point (20 atoms, 36 k-points): 8 s on 4 vCPUs (AMD EPYC).", "Our DFT code, HSE06 single point with band energies (20 atoms, 24 k-points, bands at 8 k-points): 95 s on 16 vCPUs (AMD EPYC).", "Our DFT code, r²SCAN single point with band energies (20 atoms, 72 k-points, bands at 4 k-points): 17 s on 4 vCPUs (AMD EPYC).", "Our DFT code, r²SCAN DFPT Γ-point phonons, permittivity and Born charges with their ground state (20 atoms, 36 k-points, further k-points of its own for the field's response): 33 s on 16 vCPUs (AMD EPYC).", "pydefect, finite-size charge corrections, 11 runs: 2 to 4 s each on 4 vCPUs, summing to 25 s.", "Our DFT code, r²SCAN single point, 4 runs (1 k-point): from 49 s (81 atoms, charged cell) to 1.7 min (81 atoms, spin-polarised) on 4 vCPUs (Intel Xeon), summing to 4.2 min.", "Its runs, timed or not, include those on the perfect crystal, and any on an element, but not those behind its hull of competing phases."]}}